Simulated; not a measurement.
{"formula": "Zr3SnO8", "space_group": "I-42m", "property": "phonon spectrum", "method": {"name": "harmonic phonons by finite displacements in r²SCAN", "program": "Our DFT code for the forces and phonopy 4.13 for the interpolation, with our own scripts for the force constants and sums", "known_error": "In our tests of r²SCAN, 11 of 136 crystals with a measured structure had an imaginary mode, and in 7 crystals whose lowest mode was at 20i to 73i cm⁻¹, VASP's lay within 9 cm⁻¹ of it."}, "notes": ["The force constants are from frozen waves at 4 distinct wavevectors, on a superlattice that is at least 10 Å across.", "The LO–TO splitting is from Born charges and ε∞ found by perturbation theory in our DFT code with r²SCAN.", "The optical frequencies at Γ are without the shift of the longitudinal modes.", "The zone's boundary is listed only where a wave doubles the cell.", "The dispersion's lines are in the reciprocal axes of the conventional cell, and run from Γ up to the wave that doubles the primitive cell. A point with * is interpolated, which is least sure for the lowest branches, and can make a real mode imaginary. At ζ = 0 the longitudinal modes have their shift for that direction. A mode with * that lies below the lowest calculated one may be the interpolation's own error.", "A negative frequency is an imaginary one.", "Wavevectors q are in the reciprocal axes of the conventional cell.", "The values leave out spin–orbit coupling.", "The remaining notes are on the crystal's structure and ground state.", "The gap in r²SCAN is typically 20 to 30% too narrow, by our tests."], "caution": "Some of these results are doubtful; see the notes after them.", "structure": {"cell": {"a": 5.094, "c": 10.541}, "sites": [["Zr", "2a", 0, 0, 0], ["Zr", "4d", 0, 0.5, 0.25], ["Sn", "2b", 0, 0, 0.5], ["O", "8i", 0.2197, 0.2197, 0.1557], ["O", "8i", 0.2358, 0.2358, 0.4041]], "relaxed_in": "r²SCAN", "starting_structure": "a calculated one from the Alexandria database"}, "values": {"has_imaginary_modes": true, "most_imaginary_frequency_cm-1": -38, "most_imaginary_at": "q = (1/2, 0, 1/2)", "highest_frequency_cm-1": 749, "optical_frequencies_at_gamma_cm-1": [45, 83, 83, 121, 143, 143, 151, 237, 237, 237, 245, 251, 251, 295, 303, 307, 393, 395, 395, 415, 415, 471, 471, 521, 521, 562, 580, 631, 677, 697, 702, 702, 717], "highest_longitudinal_frequency_at_gamma_cm-1": 746, "frequencies_at_zone_boundary_cm-1": {"q = (1/2, 0, 1/2)": [-38, 97, 112, 121, 154, 169, 177, 184, 194, 200, 212, 222, 233, 247, 259, 271, 277, 319, 349, 376, 376, 387, 401, 448, 501, 519, 522, 535, 566, 578, 642, 677, 703, 712, 724, 746], "q = (0, 0, 1)": [-10, -10, 60, 60, 77, 112, 138, 138, 194, 194, 210, 210, 215, 215, 215, 262, 265, 270, 390, 390, 415, 415, 469, 469, 476, 476, 543, 543, 564, 612, 644, 682, 703, 703, 706, 727], "q = (1/2, 1/2, 0)": [104, 105, 111, 119, 129, 149, 157, 158, 224, 228, 235, 246, 267, 271, 277, 281, 306, 348, 356, 357, 373, 410, 437, 454, 493, 514, 539, 555, 555, 559, 616, 623, 707, 716, 722, 723]}, "dispersion_cm-1": {"(ζ, 0, 0)": {"ζ = 0": [0, 0, 0, 45, 83, 121, 139, 143, 151, 187, 237, 237, 245, 248, 251, 273, 295, 303, 307, 393, 395, 395, 415, 459, 471, 474, 521, 562, 580, 631, 677, 691, 697, 702, 717, 746], "ζ = 1/2*": [-45, 89, 98, 119, 159, 175, 181, 189, 190, 201, 212, 225, 225, 242, 260, 267, 277, 321, 324, 375, 377, 393, 446, 460, 484, 484, 536, 538, 564, 582, 640, 682, 693, 719, 724, 746], "ζ = 1": [-10, -10, 60, 60, 77, 112, 138, 138, 194, 194, 210, 210, 215, 215, 215, 262, 265, 270, 390, 390, 415, 415, 469, 469, 476, 476, 543, 543, 564, 612, 644, 682, 703, 703, 706, 727]}, "(ζ, ζ, 0)": {"ζ = 0": [0, 0, 0, 45, 83, 121, 139, 143, 151, 187, 237, 237, 245, 248, 251, 273, 295, 303, 307, 393, 395, 395, 415, 459, 471, 474, 521, 562, 580, 631, 677, 691, 697, 702, 717, 746], "ζ = 1/4*": [69, 75, 87, 129, 134, 155, 161, 173, 182, 206, 221, 233, 254, 256, 261, 278, 297, 300, 321, 381, 383, 407, 417, 452, 479, 495, 531, 549, 572, 584, 659, 660, 701, 719, 719, 742], "ζ = 1/2": [104, 105, 111, 119, 129, 149, 157, 158, 224, 228, 235, 246, 267, 271, 277, 281, 306, 348, 356, 357, 373, 410, 437, 454, 493, 514, 539, 555, 555, 559, 616, 623, 707, 716, 722, 723]}, "(0, 0, ζ)": {"ζ = 0": [0, 0, 0, 67, 83, 83, 121, 143, 143, 151, 237, 237, 237, 251, 251, 281, 303, 307, 309, 395, 395, 415, 415, 471, 471, 521, 521, 556, 580, 631, 646, 683, 697, 702, 702, 717], "ζ = 1/2*": [26, 26, 69, 70, 70, 114, 114, 141, 141, 180, 211, 211, 239, 239, 245, 267, 289, 293, 368, 388, 388, 417, 417, 474, 474, 533, 533, 535, 572, 620, 645, 683, 701, 703, 703, 723], "ζ = 1": [-10, -10, 60, 60, 77, 112, 138, 138, 194, 194, 210, 210, 215, 215, 215, 262, 265, 270, 390, 390, 415, 415, 469, 469, 476, 476, 543, 543, 564, 612, 644, 682, 703, 703, 706, 727]}}, "density_of_states": {"bin_width_cm-1": 40, "percent_of_modes": [1, 2, 6, 9, 8, 9, 10, 5, 3, 7, 4, 4, 5, 7, 4, 3, 3, 7, 5], "percent_imaginary": 0.6}, "mean_frequency_cm-1": null, "zero_point_energy_meV_per_atom": null, "vibrational_entropy_J_per_K_mol_atoms": null, "isochoric_heat_capacity_J_per_K_mol_atoms": null}, "ground_state": {"method": "r²SCAN", "program": "our DFT code", "energy_above_hull_meV_per_atom": 54, "magnetic_order": "none"}, "notes_on_the_results": {"notes": ["There are imaginary modes at 2 of the 4 wavevectors that were calculated. The lowest calculated mode is 38i cm⁻¹ at q = (1/2, 0, 1/2). It has 42% of its kinetic energy on Sn, 36% on O and 23% on Zr. So the crystal would distort at 0 K, unless zero-point motion prevents it. Heat can make such a structure stable, which harmonic phonons can't show.", "The sums over the modes don't count as values, since they need every mode to be real. With every imaginary mode, which is 0.6% of all, taken as a real one of the same size, the sums over the zone give a mean frequency of 367 cm⁻¹, a zero-point energy of 68.3 meV per atom, and at 298 K an entropy of 19.2 and a heat capacity of 18.8 J/(K·mol of atoms)."]}, "run_times": {"this_property": ["Our DFT code, r²SCAN single point, 15 runs (12 atoms, 128 k-points): 9 to 18 s each on 4 vCPUs (AMD EPYC), summing to 4.0 min.", "Our DFT code, r²SCAN single point, 36 runs (24 atoms, 64 k-points): 11 to 20 s each on 16 vCPUs, summing to 9.0 min.", "Our DFT code, r²SCAN DFPT permittivity and Born charges with their ground state (12 atoms, 75 k-points, further k-points of its own for the field's response): 14 s on 4 vCPUs (AMD EPYC).", "phonopy, phonon spectrum and thermal properties from given force constants (12 atoms): 4 s on 4 vCPUs (AMD EPYC).", "phonopy, phonon density of states from given force constants (12 atoms): 2 s on 4 vCPUs (AMD EPYC).", "phonopy, phonon dispersion from given force constants (12 atoms): 1 s on 4 vCPUs (AMD EPYC).", "Together these used 2.7 vCPU-hours."]}}